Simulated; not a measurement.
{"formula": "(H3O)2MgZr2(SO4)6·2H2O", "space_group": "P1", "property": "effective masses", "method": {"name": "r²SCAN+rVV10 without spin–orbit coupling or phonons, as the bare bands' conductivity masses, averaged over each edge's carriers at 300 K", "program": "The DFT code and BoltzTraP2 26.3.1"}, "notes": ["A carrier's mass is the harmonic mean over directions.", "The distance to the next band is the least at one k-point, among the states within 0.1 eV of the edge.", "A density-of-states mass gives the effective density of states at 300 K, and can lie under the conductivity mass where a band isn't parabolic.", "Values are capped at 50 mₑ. A heavier mass is only rough, and the interpolation's noise can make it far too light.", "Coordinates of k are in the reciprocal axes of the conventional cell.", "The remaining notes are on the crystal's structure and ground state.", "The gap in r²SCAN+rVV10 is typically 20 to 30% too narrow, by our tests."], "caution": "Some of these results are doubtful; see the notes after them.", "structure": {"cell": {"a": 5.054, "b": 8.298, "c": 12.719, "alpha": 92.51, "beta": 91.53, "gamma": 95.56}, "sites": [["Mg", "1a", 0.0474, -0.0027, 0.0048], ["Zr", "1a", 0.1385, 0.4199, 0.9739], ["Zr", "1a", 0.6826, 0.1692, 0.6234], ["H", "1a", 0.033, 0.6349, 0.6283], ["H", "1a", 0.1089, 0.0767, 0.3485], ["H", "1a", 0.1308, 0.9337, 0.2545], ["H", "1a", 0.2632, 0.9079, 0.3727], ["H", "1a", 0.2867, 0.7082, 0.6849], ["H", "1a", 0.5182, 0.5108, 0.3904], ["H", "1a", 0.5516, 0.5944, 0.2773], ["H", "1a", 0.643, 0.4146, 0.2875], ["H", "1a", 0.5717, 0.8357, 0.9765], ["H", "1a", 0.716, 0.8261, 0.8719], ["S", "1a", 0.1869, 0.329, 0.4779], ["S", "1a", 0.2019, 0.0773, 0.8042], ["S", "1a", 0.1843, 0.6906, 0.1197], ["S", "1a", 0.5915, 0.216, 0.1075], ["S", "1a", 0.6512, 0.8656, 0.5147], ["S", "1a", 0.6362, 0.5135, 0.7993], ["O", "1a", 0.0263, 0.8309, 0.1196], ["O", "1a", 0.0071, 0.534, 0.1195], ["O", "1a", 0.1306, 0.1836, 0.8984], ["O", "1a", 0.1267, 0.2544, 0.373], ["O", "1a", 0.1125, 0.9552, 0.3296], ["O", "1a", 0.1807, 0.9169, 0.8455], ["O", "1a", 0.1601, 0.6135, 0.6827], ["O", "1a", 0.324, 0.4901, 0.4737], ["O", "1a", 0.3791, 0.7089, 0.2051], ["O", "1a", 0.4209, 0.0674, 0.0755], ["O", "1a", 0.3093, 0.6716, 0.013], ["O", "1a", 0.3612, 0.222, 0.5375], ["O", "1a", 0.4699, 0.1325, 0.7722], ["O", "1a", 0.4682, 0.3571, 0.0632], ["O", "1a", 0.4638, 0.8291, 0.4257], ["O", "1a", 0.6384, 0.5223, 0.3251], ["O", "1a", 0.3786, 0.4589, 0.8475], ["O", "1a", 0.6289, 0.2377, 0.2201], ["O", "1a", 0.5093, 0.9219, 0.6127], ["O", "1a", 0.6572, 0.6813, 0.7774], ["O", "1a", 0.716, 0.8898, 0.9388], ["O", "1a", 0.6794, 0.407, 0.7085], ["O", "1a", 0.8587, 0.2115, 0.0557], ["O", "1a", 0.8192, 0.0263, 0.4989], ["O", "1a", 0.8112, 0.7367, 0.533], ["O", "1a", 0.8375, 0.4831, 0.8859], ["O", "1a", 0.9434, 0.3339, 0.5409], ["O", "1a", 1.0085, 0.099, 0.7187]], "relaxed_in": "r²SCAN+rVV10", "starting_structure": "a calculated one from the Alexandria database"}, "values": {"electron_mass_mₑ": "over 50", "electron_masses_by_direction_mₑ": {"along a": 21, "at 2° from the normal to the ac plane": "over 50", "normal to the ab plane": "over 50"}, "electron_mass_within_layers_mₑ": 39, "electron_density_of_states_mass_mₑ": 18, "effective_density_of_conduction_states_at_300_K_per_cm3": 1.9e+21, "conduction_bottom_at": "near k = (0.14, 0, 0.17)", "distance_to_the_next_conduction_band_eV": 0.23, "hole_mass_mₑ": "over 50", "hole_masses_by_direction_mₑ": {"at 8° from the normal to the bc plane": "over 50", "at 7° from b": "over 50", "normal to the ab plane": "over 50"}, "hole_mass_within_layers_mₑ": "over 50", "hole_density_of_states_mass_mₑ": 25, "effective_density_of_valence_states_at_300_K_per_cm3": 3.1e+21, "valence_top_at": "zone-boundary point k = (0, 0.5, 0)", "distance_to_the_next_valence_band_eV": 0.99}, "ground_state": {"method": "r²SCAN+rVV10", "program": "dft", "energy_above_hull_meV_per_atom": 54, "magnetic_order": "none"}, "notes_on_the_results": {"notes": ["Electrons, whose edge lies at a point near k = (0.14, 0, 0.17): 21.2 mₑ along a, 250 at 2° from the normal to the ac plane and 10000 normal to the ab plane, with a harmonic mean of 59. Within the layers the mass runs from 21.2 mₑ along a to 250 at 3° from the normal to the ac plane, with a harmonic mean of 39.2, or 29.8 with the heavier counted as 50. Their density-of-states mass, with all bands and valleys, is 18.2 mₑ. At the edge's own wavevector, the next band lies 0.29 eV higher. Among the states within 0.1 eV of the edge, that vertical distance falls to about 0.23 eV.", "The valence band comes within 0.02 eV of its top at a point near k = (0.14, 0, 0.17) too.", "Holes, whose edge lies at the zone-boundary point k = (0, 0.5, 0): 880 mₑ at 8° from the normal to the bc plane, 2700 at 7° from b and over 100000 normal to the ab plane, with a harmonic mean of 2000. Within the layers the mass runs from 880 mₑ at 8° from the normal to the bc plane to 2700 at 7° from b, with a harmonic mean of 1300. Their band comes within 0.02 eV of that edge at a point near k = (0.14, 0, 0.17), where the gap counts as direct. Their density-of-states mass, with all bands and valleys, is 24.7 mₑ. At the edge's own wavevector, the next band lies 1.06 eV lower. Among the states within 0.1 eV of the edge, that vertical distance falls to about 0.99 eV.", "The remaining notes are on the crystal's structure and ground state.", "The crystal's relaxation moved far from the starting structure.", "Another structure of this formula, one from the Materials Project in space group P1 too but with its atoms arranged differently, lies 18 meV per atom below the crystal."], "on_the_method": {"known_error": "We have no test on bands as narrow as its electrons' and holes', whose masses depend strongly on the functional, and whose real carriers often hop as small polarons."}}, "run_times": {"this_property": ["r²SCAN+rVV10 single point with band energies, 5 runs (47 atoms, 24 k-points): from 18 s (bands at 1 k-point) to 3.8 min (bands at 320 k-points) on 16 vCPUs (Intel Xeon), summing to 8.7 min.", "BoltzTraP2, band interpolation and Boltzmann transport (47 atoms, 3 bands, 106 irreducible k-points): 4 s on 4 vCPUs (AMD EPYC).", "Together these used 2.3 vCPU-hours."]}}